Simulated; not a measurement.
{"material": "A free film of rock salt (Fm-3m) MgO with (100) faces, 8 layers of cations thick, in a 2×2 cell, at its crystal's own lattice, with 4 × (H2O taken up) on each face of the cell", "series": ["A free film of rock salt (Fm-3m) MgO with (100) faces, 8 layers of cations thick, in a 2×2 cell, at its crystal's own lattice, with n × (H2O taken up) on each face of the cell. What changes is the number n.", "A free film of rock salt (Fm-3m) MgO with (100) faces, 8 layers of cations thick, in a 2×2 cell, at its crystal's own lattice, with both faces ended alike. What changes is the ending.", "A free film of a compound in the phase rock salt (Fm-3m) with (100) faces, 8 layers of cations thick, in a 2×2 cell, at its crystal's own lattice, with 4 × (H2O taken up) on each face of the cell. What changes is the compound."], "method": "Plane-wave PAW DFT in VASP 6.6.1, with static nuclei and a 600 eV cutoff, on a neutral periodic film of Mg32O40H16 with 14 Å of vacuum and a dipole correction. It was cut from the crystal's r²SCAN+rVV10 structure (indexed on a cell of 4.187, 4.187 and 4.187 Å at 90.0°, 90.0° and 90.0°), with a face of 5.921 × 5.921 Å at 90.0°. Energies are on a 2×2 k-mesh that is shifted off Γ. Levels are on a 3×3 one with Γ, which can miss a band's edge, and so are HSE06's energies, as differences from r²SCAN+rVV10's. One-shot HSE06 is HSE06's energy and levels on r²SCAN+rVV10's orbitals, without self-consistency. There is no vibrational energy, substrate or electrode. The learned potential PET-MAD, with an electrostatic term of ours, relaxed 723 arrangements of a face on 1 cut of the crystal, with the inside held, and then 48 whole films. It also relaxed 4 starts made from the forms that like films take at another thickness or strain, in a smaller cell or in a like compound. With steps from PET-MAD, r²SCAN+rVV10 relaxed 3 structures, and this is the lowest that keeps the phase. The others ended +0.02 and +0.03 eV from it. No larger cell was searched, and no other phase unless this film or a like one fell into it. Its cations were cut only as they can be in the face's smallest cell. Every atom was free, with no symmetry. The other functionals' values are single points on that structure and on its crystal's. By our own marks, a film keeps its phase if at most a twentieth of its middle layers' bonds break, as few are new, and as vectors they lie within 0.35 Å of the crystal's on average. A bond that moves by over 1.2 Å counts as broken.", "known_errors": ["r²SCAN+rVV10's adsorption energies of water, with no vibrations, against 10 heats measured on oxides' powders: 39% off on average (our mark is 25%), and 10 are too large in size; the changes between them are 59% off (mark 50%), and 26 of 33 go the right way. This missed our marks.", "r²SCAN+rVV10's adsorption energies of water and ammonia, with no vibrations, against 6 from thermal desorption off single faces of TiO2 and MgO: 24% off on average (our mark is 25%), and 5 are too large in size; the changes between them are 40% off (mark 50%), and 6 of 6 go the right way. This met our marks.", "r²SCAN+rVV10's surface energies with water, against 7 measured on powders: 62% off on average (our mark is 25%), and 0 are too large in size; the changes between them are 92% off (mark 50%), and 13 of 17 go the right way. This missed our marks.", "The crystals' ionisation energies in HSE06, one-shot or self-consistent, against 9 from photoemission on oxides and GaN: 7% off on average (our mark is 10%), and 3 are too large in size; the changes between them are 71% off (mark 50%), and 24 of 27 go the right way. This missed our marks.", "A search with twice the effort, from another seed, found a lower form, by over 0.02 J/m², in 3 of 34 films with an ending or moved ions that keep their phase. The largest gain was 0.09 J/m², or 8% of their mean surface energy.", "The records give the forms so found, but a film with no such start may have missed as much.", "With hydrogen on the faces, the levels depend on which of several nearly tied arrangements is lowest. In 33 of our first 94 watered films with several forms, those within 0.1 eV of each other differed by over 0.5 eV in the vacuum's step, and by up to 1.9 eV, or 30% of an ionisation energy.", "In PBEsol, Quantum ESPRESSO's energies for each area differ from VASP's by 1.1% on average, in 82 of our bare films.", "On average over the 12 of our bare MgO films that had both, one-shot HSE06 differs from self-consistent HSE06 by 0.3% in the energy for each area, +0.18 eV (+3.1%) in the ionisation energy and +0.05 eV (+1.3%) in the gap."], "thickness_at_the_crystal's_density_nm": 1.67, "r²SCAN+rVV10_phase": "Of the 144 bonds that its middle has as cut, it has broken 0, and it has made 0 new. As vectors they lie 0.02 Å from the crystal's. The coordination there is 6.0. So it keeps its phase.", "energies": {"about": "The film's energy over that of its crystal and the gases, for the area of its two faces, so it's their mean. The cell takes up 8 H2O, as free molecules at 0 K.", "surface_energy_J_per_m2": {"r²SCAN+rVV10": -0.515, "r²SCAN": -0.473, "PBEsol": -0.545, "LDA": -0.98, "one-shot HSE06": -0.274}, "the_compound's_usual_phase": "rock salt (Fm-3m)", "the_film's_energy_over_that_phase's_crystal_and_the_gases_meV_per_cation": {"r²SCAN+rVV10": -70.4, "r²SCAN": -64.7, "PBEsol": -74.5, "LDA": -134.1, "one-shot HSE06": -37.4}, "coverage": "11.41 × (H2O taken up) per nm²", "energy_of_the_change_from_the_bare_film_eV": {"for": "each (H2O taken up)", "r²SCAN+rVV10": -0.984, "r²SCAN": -0.859, "PBEsol": -0.845, "LDA": -1.189, "one-shot HSE06": -0.686, "methods_agree_on_the_sign": "yes"}}, "r²SCAN+rVV10_stress": {"about": "The film's stress beyond its crystal's, as the mean of its two faces. It's positive where a face would shrink, and x is along the cell's first axis.", "surface_stress_N_per_m": {"xx": 1.35, "yy": 1.35, "xy": 0.0}}, "levels_eV": {"the_top's_vacuum_over_the_bottom's": {"r²SCAN+rVV10": 0.0, "r²SCAN": 0.0, "PBEsol": 0.0, "LDA": 0.0}, "about_the_edges": "Against the vacuum beside each face. The film's own edges are its last filled and first empty levels, wherever in the film they lie. The crystal's edges are those of the bulk, placed by the mean potential at the middle layers' cations, so they leave out surface states and confinement.", "the_film's_own_edges": {"r²SCAN+rVV10": {"top": {"ionisation_energy": 4.99, "electron_affinity": 1.05}, "bottom": {"ionisation_energy": 4.99, "electron_affinity": 1.05}, "gap": 3.94}, "one-shot HSE06": {"top": {"ionisation_energy": 5.78, "electron_affinity": 0.97}, "bottom": {"ionisation_energy": 5.77, "electron_affinity": 0.97}, "gap": 4.81}}, "the_crystal's_edges": {"r²SCAN+rVV10": {"top": {"ionisation_energy": 4.98, "electron_affinity": -0.77}, "bottom": {"ionisation_energy": 4.98, "electron_affinity": -0.77}, "gap": 5.75}, "one-shot HSE06": {"top": {"ionisation_energy": 5.76, "electron_affinity": -0.84}, "bottom": {"ionisation_energy": 5.76, "electron_affinity": -0.84}, "gap": 6.6}}, "change_in_the_crystal's_ionisation_energy_from_the_bare_film_as_the_faces'_mean": {"r²SCAN+rVV10": -0.48, "one-shot HSE06": -0.48, "methods_agree_on_the_sign": "yes"}}, "r²SCAN+rVV10_structure": {"about": "Coordinations are Hoppe's effective ones, with their weighted bond lengths. An anion's charge is Bader's, with its hydrogens'. A face's anions are those down to 1.2 Å under its outer layer of cations.", "space_group_within_0.05_A": "P1", "its_cut_leaves_two_like_faces": true, "the_crystal": {"coordination": 6.0, "bond_A": 2.093, "bader_charge_e": 1.67, "anions": ["4 O on 6 cations at 2.09 Å, -1.67 e"]}, "layers_of_cations_from_the_top": {"coordination": [5.8, 5.9, 6.0, 6.0, 6.0, 6.0, 5.9, 5.8], "bond_A": [2.104, 2.09, 2.095, 2.094, 2.094, 2.095, 2.09, 2.104], "bader_charge_e": [1.68, 1.67, 1.67, 1.67, 1.67, 1.67, 1.67, 1.68]}, "spacings_between_them_A": [2.138, 2.088, 2.096, 2.094, 2.097, 2.088, 2.138], "their_changes_from_the_crystal's_percent": [2.1, -0.2, 0.1, 0.0, 0.2, -0.2, 2.1], "each_face's_anions_and_any_foreign_ones_inside": {"top": ["3 O on 5 cations at 2.06 Å, -1.65 e", "1 OH on 1 cation at 2.09 Å, -0.75 e", "1 OH on 5 cations at 2.19 Å, -0.89 e", "3 OH2 on 1 cation at 2.20 Å, -0.04 e"], "bottom": ["3 O on 5 cations at 2.06 Å, -1.65 e", "1 OH on 1 cation at 2.10 Å, -0.75 e", "1 OH on 5 cations at 2.19 Å, -0.89 e", "3 OH2 on 1 cation at 2.20 Å, -0.04 e"]}, "cell_A": [[5.921, 0.0, 0.0], [0.0, 5.921, 0.0], [0.0, 0.0, 34.1]], "fractional_positions": {"H": "0.5677 0.4673 0.7954; 0.0132 0.3751 0.7901; 0.9982 0.8394 0.7887; 0.3656 0.0571 0.7876; 0.8113 0.0223 0.7849; 0.4823 0.8115 0.7833; 0.2241 0.5294 0.7801; 0.7302 0.7179 0.7455; 0.4692 0.5202 0.2545; 0.2812 0.0265 0.2199; 0.5633 0.7686 0.2167; 0.7742 0.4395 0.2152; 0.8089 0.8855 0.2126; 0.5909 0.2529 0.2114; 0.1271 0.2375 0.2099; 0.2188 0.6833 0.2046", "O": "0.9738 0.9970 0.7813; 0.5041 0.9838 0.7799; 0.0507 0.5214 0.7794; 0.4854 0.5589 0.7770; 0.7545 0.7515 0.7179; 0.7523 0.2520 0.7149; 0.2500 0.7527 0.7138; 0.2506 0.2486 0.7136; 0.5026 0.5016 0.6538; 0.9970 0.9975 0.6538; 0.5039 0.9978 0.6538; 0.9982 0.5020 0.6537; 0.2504 0.2497 0.5924; 0.2505 0.7500 0.5923; 0.7504 0.2500 0.5922; 0.7503 0.7497 0.5918; 0.0006 0.0000 0.5308; 0.5002 0.4997 0.5308; 0.5003 0.0000 0.5308; 0.0007 0.4997 0.5308; 0.7507 0.7501 0.4693; 0.2503 0.7502 0.4693; 0.7507 0.2498 0.4693; 0.2504 0.2497 0.4693; 0.5005 0.5000 0.4083; 0.0007 0.4999 0.4079; 0.5008 0.9998 0.4078; 0.0004 0.9999 0.4077; 0.2530 0.2522 0.3464; 0.7488 0.7465 0.3463; 0.7485 0.2534 0.3463; 0.2526 0.7477 0.3462; 0.9998 0.9998 0.2864; 0.5039 0.0004 0.2863; 0.0031 0.4981 0.2852; 0.5027 0.4960 0.2821; 0.3104 0.7653 0.2230; 0.2733 0.2000 0.2207; 0.7355 0.7468 0.2202; 0.7486 0.2770 0.2187", "Mg": "0.4888 0.4887 0.7168; 0.0104 0.0094 0.7163; 0.4923 0.0104 0.7158; 0.0122 0.4918 0.7157; 0.7506 0.2503 0.6544; 0.2507 0.7503 0.6542; 0.2506 0.2496 0.6533; 0.7499 0.7487 0.6520; 0.0002 0.0000 0.5923; 0.5003 0.4996 0.5922; 0.5006 0.0001 0.5922; 0.0005 0.4997 0.5922; 0.2504 0.7500 0.5308; 0.7505 0.2499 0.5308; 0.2504 0.2498 0.5307; 0.7504 0.7499 0.5307; 0.5004 0.4999 0.4694; 0.0005 0.0000 0.4694; 0.0006 0.4999 0.4693; 0.5005 0.9999 0.4693; 0.2504 0.2498 0.4079; 0.7509 0.7498 0.4079; 0.2503 0.7501 0.4079; 0.7508 0.2501 0.4078; 0.4997 0.5006 0.3481; 0.0006 0.9998 0.3467; 0.5013 0.9997 0.3459; 0.0013 0.4997 0.3457; 0.2430 0.2382 0.2844; 0.7615 0.7581 0.2842; 0.7606 0.2400 0.2838; 0.2399 0.7616 0.2832"}}, "run_times": ["a crystal's r²SCAN+rVV10 relaxation in VASP, with steps from PET-MAD (2 atoms): 89 s on 8 vCPUs (AMD EPYC).", "a search of the faces with the learned potential PET-MAD, 5 runs (16 to 88 atoms): 85 to 724 s each on 16 vCPUs (AMD EPYC, Intel Xeon).", "a film's r²SCAN+rVV10 relaxation in VASP, with steps from PET-MAD (16 atoms): 178 s on 16 vCPUs (AMD EPYC).", "a film's r²SCAN+rVV10 relaxation in VASP, with steps from PET-MAD, 3 runs (88 atoms): 647 to 680 s each on 32 vCPUs (AMD EPYC).", "relaxations with the learned potential PET-MAD, 2 runs (88 atoms): 41 to 52 s each on 8 vCPUs (AMD EPYC, Intel Xeon).", "a film's single points in VASP, in r²SCAN+rVV10, r²SCAN, PBEsol and the LDA, with Bader's charges by critic2 (88 atoms): 970 s on 32 vCPUs (AMD EPYC).", "a film's one-shot HSE06 single point in VASP, after one in r²SCAN+rVV10 (88 atoms): 857 s on 32 vCPUs (AMD EPYC).", "a crystal's single points in VASP, in r²SCAN+rVV10, r²SCAN, PBEsol and the LDA, with Bader's charges by critic2, 3 runs (2 to 8 atoms): 55 to 168 s each on 8 vCPUs (AMD EPYC).", "a crystal's one-shot HSE06 single point in VASP, after one in r²SCAN+rVV10, 3 runs (2 to 8 atoms): 62 to 173 s each on 8 vCPUs (AMD EPYC).", "a film's single points in VASP, in r²SCAN+rVV10, r²SCAN, PBEsol and the LDA, with Bader's charges by critic2 (16 atoms): 164 s on 16 vCPUs (AMD EPYC).", "a film's one-shot HSE06 single point in VASP, after one in r²SCAN+rVV10 (16 atoms): 203 s on 16 vCPUs (AMD EPYC).", "a molecule's r²SCAN+rVV10 relaxation in VASP, and its single points in the other functionals (3 atoms): 457 s on 16 vCPUs (AMD EPYC)."]}